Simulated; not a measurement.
{"formula": "Hf3TaGa2", "space_group": "Fmm2", "property": "plasma frequency and Fermi velocity", "method": {"name": "r²SCAN", "program": "The DFT code and BoltzTraP2 26.3.1", "known_error": "In our tests on 28 metals, its plasma frequencies missed the measured ones by 13% in the median and were mostly too high, most of all in the magnets Fe and FeSn, at 1.7 and 2.6 times the measured."}, "notes": ["BoltzTraP2 interpolated the bands from 313 irreducible k-points. The sums over the Fermi surface are at 300 K, without spin–orbit coupling. The plasma frequency is Drude's, unscreened. All electrons are taken to have one mean free path λ, which isn't calculated. Correlations that make electrons heavier are left out."], "structure": {"cell": {"a": 5.202, "b": 9.236, "c": 9.361}, "sites": [["Hf", "4a", 0, 0, 0], ["Hf", "8c", 0, 0.1554, 0.3471], ["Ta", "4a", 0, 0, 0.6959], ["Ga", "8b", 0.25, 0.25, 0.0999]], "relaxed_in": "r²SCAN", "starting_structure": "a calculated one from the Open Quantum Materials Database"}, "values": {"plasma_frequency_eV": 3.47, "rms_fermi_velocity_1e5_m_per_s": 3.63, "resistivity_times_mean_free_path_1e-16_ohm_m2": 16.1, "lowest_plasma_frequency_eV": 3.04, "highest_plasma_frequency_eV": 4.01, "resistivity_times_mean_free_path_along_best_axis_1e-16_ohm_m2": 11.9, "resistivity_times_mean_free_path_along_worst_axis_1e-16_ohm_m2": 20.6}, "ground_state": {"method": "r²SCAN", "program": "dft", "energy_above_hull_meV_per_atom": 19, "magnetic_order": "none"}, "notes_on_the_results": {"notes": ["The plasma frequency is 4.01 eV along a, 3.26 along c and 3.04 along b, with a root mean square of 3.47. On their own k-mesh, these sums have 0.65 states per eV and atom at the Fermi level.", "The resistivity times λ is 11.9 × 10⁻¹⁶ Ω m² along a, 18.8 along c and 20.6 along b, with a harmonic mean of 16.1."]}, "run_times": {"this_property": ["r²SCAN single point with band energies (6 atoms, 360 k-points, bands at 115 k-points): 28 s on 4 vCPUs (Intel Xeon).", "r²SCAN single point with band energies, 2 runs (6 atoms, 360 k-points): 15 s (bands at 320 k-points) and 16 s (bands at 313 k-points) on 16 vCPUs (AMD EPYC).", "BoltzTraP2, band interpolation and Boltzmann transport, 2 runs (6 atoms, 5 bands): 5 s (115 irreducible k-points) and 5 s (313 irreducible k-points) on 4 vCPUs (AMD EPYC).", "Together these used 11 vCPU-minutes."]}}